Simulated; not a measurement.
{"formula": "Mg2CdS3", "space_group": "Fdd2", "property": "core-level shift in X-ray photoemission", "of": {"line": "S 2p", "reference": "2H-TaS₂, in space group 194"}, "method": {"name": "r²SCAN without spin–orbit coupling, with a core electron taken out of one atom in a supercell of 72 atoms, and the valence electrons relaxed (ΔSCF). Our own script subtracts the reference crystal's result", "program": "VASP 6.6.1, with our DFT code and pydefect 0.10.1 for a charged supercell's images", "known_error": "In our tests on 31 lines of mostly covalent crystals with a gap and no oxygen or halogen, it missed the measured shifts by 0.3 eV on average, usually too high, and by about 0.9 in diamond, AlN and ZnS, while in ionic oxides most shifts were about 1 eV too high."}, "notes": ["The hole leaves the supercell charged. The screening part includes a correction of +0.41 eV for its periodic images, with the electrons' permittivity of 4.2 to 4.3 that our DFT code gives in r²SCAN.", "Counted from the valence band's top, as the known error's measurements of such crystals are too, a shift tells as much of that top as of the atom's charge. Counted from the Fermi level, as most spectra are, the line would lie higher by up to that top's real distance from the conduction band. The top is r²SCAN's, whose error differs between kinds of state, so a small shift between two crystals with unlike tops may be the functional's.", "The sites of S are numbered as the structure lists them, and a value without a site is the mean over its atoms.", "A positive shift is a higher binding energy than the reference's. The initial-state part is from the level's depth in the ground state, and the screening part is positive where the hole is screened less well than in the reference. Satellites, vibrations and surfaces are left out.", "The level's depth is from the crystal's own cell, and the screening part from two runs of the supercell with the same settings, with the hole and without. There the hole's atom is a species of its own, and the others may have softer PAW files.", "The reference was calculated at its measured structure.", "The remaining notes are on the crystal's structure and ground state.", "The gap in r²SCAN is typically 20 to 30% too narrow, by our tests."], "values": {"binding_energy_from_the_valence_band_top_eV": 160.11, "binding_energy_shift_eV": -0.7, "initial_state_part_eV": -1.74, "screening_part_eV": 1.05, "binding_energy_from_the_valence_band_top_by_site_eV": {"S1": 160.13, "S2": 160.08, "S3": 160.13}, "binding_energy_shift_by_site_eV": {"S1": -0.68, "S2": -0.73, "S3": -0.68}, "initial_state_part_by_site_eV": {"S1": -1.78, "S2": -1.68, "S3": -1.77}, "screening_part_by_site_eV": {"S1": 1.1, "S2": 0.95, "S3": 1.1}, "counted_from": "the valence band's top", "reference_counted_from": "the Fermi level"}, "structure": {"cell": {"a": 8.102, "b": 24.308, "c": 11.464}, "sites": [["Mg", "8a", 0, 0, 0], ["Mg", "8a", 0, 0, 0.4994], ["Mg", "16b", 0.0008, 0.166, 0.4989], ["Cd", "16b", 0.0007, 0.3319, 0.4992], ["S", "16b", 0.0003, 0.2464, 0.3703], ["S", "16b", 0.0077, 0.0814, 0.8751], ["S", "16b", 0.0073, 0.4171, 0.8775]], "relaxed_in": "r²SCAN", "starting_structure": "a calculated one from the Alexandria database"}, "ground_state": {"method": "r²SCAN", "program": "our DFT code", "energy_above_hull_meV_per_atom": 21, "magnetic_order": "none"}, "run_times": {"this_property": ["Our DFT code, r²SCAN DFPT permittivity and Born charges with their ground state (24 atoms, 25 k-points, further k-points of its own for the field's response): 65 s on 16 vCPUs (AMD EPYC).", "pydefect, image-charge correction: 2 s on 4 vCPUs (AMD EPYC).", "Its runs, timed or not, include those on its reference."]}}